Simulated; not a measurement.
{"material": "amorphous Ni₆₁Ta₂₉Si₁₀", "nominal_atomic_percent": {"Ni": 61.0, "Si": 10.0, "Ta": 29.0}, "how_its_cells_were_made": "The learned potential PET-MAD-S 1.6 cooled 6 melts of about 100 atoms (starting temperature 2200 to 2700 K) at 25 to 30 K/ps, with its pressure corrected to DFT's, to 45% of their starting temperature, and then to 300 K in a few ps. VASP, in r²SCAN at one k-point, without spin, then relaxed each glass's atoms and volume at 0 K. So fast a quench leaves more disorder than a real glass has, and the composition may really crystallise or unmix.", "cell": "Number 5 of 6. One cell's values scatter about the glass's.", "atoms_in_the_cell": {"Ni": 60, "Si": 10, "Ta": 28}, "structure": {"method": "A learned potential's quench, relaxed in r²SCAN by VASP.", "cubic_cell_side_angstrom": 10.777, "positions_angstrom": {"Ni": [[5.51, 9.83, 3.49], [7.37, 7.19, 7.53], [10.06, 7.38, 4.14], [9.16, 8.39, 6.15], [2.45, 4.88, 3.43], [0.48, 9.23, 2.76], [0.8, 1.04, 4.11], [1.88, 3.74, 1.36], [3.03, 5.77, 8.95], [0.15, 2.3, 0.36], [2.85, 8.93, 1.95], [7.86, 5.15, 10.68], [10.19, 8.96, 9.81], [4.01, 0.4, 1.8], [5.55, 6.45, 5.9], [3.12, 1.49, 5.67], [9.37, 1.95, 5.36], [6.35, 8.19, 9.7], [3.98, 7.55, 10.39], [9.51, 0.39, 3.28], [8.52, 7.27, 9.76], [6.23, 7.45, 3.32], [0.79, 7.55, 6.23], [9.53, 5.99, 6.44], [0.54, 5.3, 5.05], [7.25, 0.43, 4.45], [4.19, 8.2, 4.61], [10.32, 4.84, 0.71], [2.68, 2.27, 3.28], [0.13, 9.66, 7.54], [3.28, 9.95, 10.52], [6.51, 3.43, 8.98], [0.35, 6.7, 9.96], [7.38, 1.03, 9.31], [7.62, 9.88, 0.17], [2.51, 1.83, 10.52], [9.81, 10.1, 1.14], [4.86, 10.58, 5.85], [8.46, 3.88, 1.86], [6.28, 3.18, 2.85], [3.93, 5.1, 0.41], [9.44, 0.96, 7.75], [6.87, 2.81, 5.23], [7.86, 6.78, 5.03], [6.47, 5.05, 4.21], [0.39, 9.59, 5.04], [4.09, 6.93, 2.03], [0.91, 5.67, 7.66], [7.35, 7.46, 1.04], [8.73, 1.58, 1.08], [4.97, 1.42, 3.95], [8.37, 6.13, 2.78], [4.84, 4.73, 7.49], [0.67, 1.98, 8.76], [8.9, 4.37, 4.48], [7.05, 0.33, 6.91], [4.63, 7.4, 7.84], [4.1, 3.42, 9.47], [1.0, 10.7, 9.92], [9.48, 5.31, 8.84]], "Si": [[7.88, 2.41, 7.3], [10.11, 7.48, 8.05], [4.39, 6.04, 3.98], [9.59, 0.48, 9.99], [9.09, 10.52, 5.68], [1.62, 3.3, 5.06], [8.3, 2.29, 3.43], [0.02, 5.63, 2.87], [1.18, 8.89, 0.5], [6.79, 3.02, 0.44]], "Ta": [[2.66, 9.22, 6.36], [10.31, 3.67, 6.94], [5.2, 2.03, 7.25], [2.95, 6.08, 6.25], [7.31, 4.81, 6.73], [6.58, 8.83, 5.7], [5.06, 1.09, 10.22], [5.09, 9.75, 8.36], [9.82, 7.48, 1.23], [1.21, 4.19, 9.76], [9.05, 3.1, 9.63], [1.93, 6.37, 1.02], [2.88, 0.6, 8.33], [6.08, 5.43, 1.75], [6.6, 0.75, 1.96], [2.63, 3.43, 7.44], [2.95, 10.42, 3.96], [5.37, 9.0, 1.15], [5.72, 5.78, 9.53], [4.38, 3.63, 4.94], [0.82, 1.02, 6.47], [8.21, 9.46, 8.37], [1.36, 0.57, 1.64], [2.12, 8.25, 8.79], [1.83, 7.45, 3.89], [0.02, 3.05, 2.89], [8.26, 8.98, 3.21], [4.25, 2.9, 1.51]]}}, "density": {"method": "The volume that VASP's r²SCAN gave after the learned potential's quench.", "known_error": "Against 31 measured amorphous metals it was 3% high on average, and its root-mean-square error in a change was 9%.", "g_per_cm3": 11.8}, "resistivity": {"method": "Calculated by the Kubo–Greenwood formula, in r²SCAN without spin, by our plane-wave PAW DFT code, at 500 eV on a shifted 3×3×3 mesh. The formula's delta function is broadened to a half-width of 0.1 eV at 1/e of its height. The conductivity is averaged over the axes. The structure is VASP's relaxed one, with no thermal motion, so the temperature enters only by the Fermi function. Spin–orbit coupling, localisation beyond the cell, and a real sample's impurities, voids and surfaces are left out.", "known_error": "It narrowly missed our bar on 93 measured amorphous metals with under 40% of Mn, Fe and Co. It was about 10% low on average, and the root-mean-square error of the logarithm was 26% (32% among films), against 53% for one constant. By a split made afterwards, the 71 that are based on transition metals give 21% against 28%, with 83% of clearly different pairs in the right order, where our bar is 85%. All ten that measure over 300 µΩ cm came out at 0.4 to 0.7 of that. Only one of the 93 held nitrogen, and none was a boride or phosphide of an early transition metal.", "at_300_k_microohm_cm": 177.0, "at_other_broadenings_microohm_cm": {"0.05 eV": 193.0, "0.2 eV": 176.0, "0.4 eV": 169.0}, "notes_on_the_results": {"cautions": ["Among the checked alloys that were calculated at 100 to 200 µΩ cm, one constant did as well as this method (22%), so a small difference from another such alloy may not be real."]}}, "density_of_states": {"method": "Our sums over the same levels, in r²SCAN without spin, by our plane-wave PAW DFT code, each broadened by exp(−x²/s²) with s = 0.15 eV, and counting both spins.", "known_error": "It wasn't checked against measurements. A measured Sommerfeld coefficient is larger than the bare one, by the electrons' coupling to vibrations and spins.", "at_the_fermi_level_per_ev_and_atom": 0.68}, "run_times": ["r²SCAN ground state and Kubo–Greenwood sums in our DFT code (98 atoms): 231 s on 16 vCPUs (AMD EPYC)."]}